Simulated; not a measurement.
{"formula": "NdOs4B4", "space_group": "P4_2/n", "property": "surface energy and work function", "of": {"face": "(1 0 0)", "termination": "half a plane of Nd, with Os at 0.81 Å beneath it as cut"}, "method": {"name": "r²SCAN on a slab", "program": "our DFT code", "known_error": "In our r²SCAN tests, work functions were 0.2 eV too low on average and up to 0.7 (37 faces of 16 crystals), and five elements' mean surface energies within 21% of measurement; compounds' are untested."}, "notes": ["The surface stress is rough: in our test on one face of a metal, it went from 0.8 to 1.9 N/m with the mesh and the thickness.", "The cut leaves half of one plane on each side, and a face that ends in a whole plane can have very different values.", "The slab is bare and stoichiometric. A learned potential (PET-OMat) chose its cut and starting positions, from which r²SCAN relaxed it. A reconstruction may have been missed, and no other thickness was tried.", "The values leave out spin–orbit coupling.", "The remaining notes are on the crystal's structure and ground state.", "Nd is calculated as trivalent, with its 4f electrons held in the core, so their moment and levels are left out. Its PAW file is pslibrary's, regenerated with an added f projector that was set by agreement with VASP.", "The ground state's values with spin–orbit coupling are our DFT code's without it, plus the changes that VASP finds in r²SCAN, since our DFT code can't add it with our PAW files that hold 4f electrons in the core."], "structure": {"origin_choice": 2, "cell": {"a": 7.593, "c": 3.988}, "sites": [["Nd", "2a", 0.25, 0.25, 0.25], ["Os", "8g", 0.1043, 0.6439, 0.1387], ["B", "8g", 0.0313, 0.9143, 0.1401]], "relaxed_in": "r²SCAN", "starting_structure": "a measured one from the Crystallography Open Database", "slab": {"atoms": 72, "thickness_A": 15.2, "surface_cell": {"a": 7.59, "b": 7.98, "gamma": 90.0}}}, "values": {"surface_energy_J_per_m2": 2.47, "work_function_eV": 3.54, "tensile_surface_stress_averaged_over_directions_N_per_m": 0.2, "outer_atoms_move_out_from_slab_middle_A": {"Nd": -0.26}}, "ground_state": {"method": "r²SCAN", "program": "our DFT code", "energy_above_hull_meV_per_atom": 0, "magnetic_order_without_4f_moments": "none"}, "notes_on_the_results": {"notes": ["The cut breaks 19.8 Os–Os (2.74 to 2.78 Å), 13.2 Nd–B (2.92 to 3.07 Å), 13.2 Nd–Os (3.21 to 3.22 Å) and 6.6 Os–B (2.13 Å) bonds per nm², besides 6.6 Nd–B (3.47 Å) contacts, for the two new faces together.", "Another cut of this face gives 2.5 J/m²."]}, "run_times": {"this_property": ["The learned potential PET-OMat, first guess at the structure, which DFT may not use (18 atoms): 9 s on 4 vCPUs (Intel Xeon).", "The learned potential PET-OMat, screening and relaxations of candidate slabs, 3 runs (at most 112 atoms): from 73 s (1 face) to 4.9 min (13 faces) on 16 vCPUs (Intel Xeon), summing to 8.2 min.", "Our DFT code, r²SCAN relaxation in a fixed cell, 5 runs (cell with vacuum): from 41 s (36 atoms, 40 k-points, 7 steps) to 5.1 min (72 atoms, 25 k-points, 8 steps) on 16 vCPUs, summing to 11 min.", "Our DFT code, r²SCAN single point, 10 runs: from 28 s (18 atoms, 1,088 k-points) to 4.6 min (72 atoms, 56 k-points, cell with vacuum) on 16 vCPUs, summing to 19 min.", "Together these used 10 vCPU-hours.", "These runs were for 5 cuts of its faces together."]}}